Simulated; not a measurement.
{"formula": "CsSr2PaO5", "space_group": "Immm", "property": "effective masses", "method": {"name": "r²SCAN without spin–orbit coupling or phonons, as the bare bands' conductivity masses, averaged over each edge's carriers at 300 K", "program": "The DFT code and BoltzTraP2 26.3.1"}, "notes": ["A carrier's mass is the harmonic mean over directions.", "The distance to the next band is the least at one k-point, among the states within 0.1 eV of the edge.", "In reality an actinide's 5f bands are much changed by spin–orbit coupling and by correlation, which are left out, so the figures for any edge that is made of them are only a rough guide.", "Coordinates of k are in the reciprocal axes of the conventional cell.", "The remaining notes are on the crystal's structure and ground state.", "Few compounds of Pa have been made, so a missing competing phase is likelier than usual.", "Where empty 5f levels set the gap, that in r²SCAN can be far narrower than a hybrid functional's, and we haven't tested it against measurement.", "With spin–orbit coupling a gap in r²SCAN is usually too narrow, so it needn't be nearer the real one than the gap without."], "caution": "Some of these results are doubtful; see the notes after them.", "structure": {"cell": {"a": 4.431, "b": 6.491, "c": 11.777}, "sites": [["Cs", "2a", 0, 0, 0], ["Sr", "4j", 0.5, 0, 0.2748], ["Pa", "2c", 0.5, 0.5, 0], ["O", "2d", 0.5, 0, 0.5], ["O", "8l", 0, 0.2177, 0.3606]], "relaxed_in": "r²SCAN", "starting_structure": "a calculated one from the Alexandria database"}, "values": {"electron_mass_mₑ": 12, "electron_masses_by_direction_mₑ": {"along b": 7.6, "along a": 14, "along c": 25}, "electron_density_of_states_mass_mₑ": 16, "effective_density_of_conduction_states_at_300_K_per_cm3": 1.5e+21, "conduction_bottom_at": "near k = (0.34, 0, 1)", "distance_to_the_next_conduction_band_eV": 0.3, "hole_mass_mₑ": 10, "hole_masses_by_direction_mₑ": {"along a": 7.9, "along c": 11, "along b": 14}, "hole_density_of_states_mass_mₑ": 12, "effective_density_of_valence_states_at_300_K_per_cm3": 1.1e+21, "valence_top_at": "Γ", "distance_to_the_next_valence_band_eV": 0.0}, "ground_state": {"method": "r²SCAN", "program": "dft", "energy_above_hull_meV_per_atom": 10, "magnetic_order": "none"}, "notes_on_the_results": {"notes": ["HSE06 puts the conduction bottom at Γ, so the electrons' masses may differ from these.", "With spin–orbit coupling the valence top is at the zone-boundary point k = (0, 0, 1), so the holes' masses may differ from these."], "on_the_method": {"known_error": "We have no test on bands as narrow as its electrons' and holes', whose masses depend strongly on the functional, and whose real carriers often hop as small polarons."}}, "run_times": {"this_property": ["r²SCAN single point with band energies, 2 runs (9 atoms, 72 k-points): 12 s (bands at 65 k-points) and 13 s (bands at 102 k-points) on 4 vCPUs (Intel Xeon).", "r²SCAN single point with band energies, 3 runs (9 atoms, 72 k-points): from 8 s (bands at 290 k-points) to 11 s (bands at 320 k-points) on 16 vCPUs (AMD EPYC), summing to 29 s.", "BoltzTraP2, band interpolation and Boltzmann transport (9 atoms, 7 bands, 417 irreducible k-points): 6 s on 4 vCPUs (Intel Xeon).", "Together these used 9.8 vCPU-minutes."]}}